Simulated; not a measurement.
{"formula": "In3Ga2F9", "space_group": "R-3c", "property": "band gap under pressure", "method": {"name": "r²SCAN, from cells of slightly less and more volume with the shape and atoms relaxed, at 0 K", "program": "dft", "known_error": "In our tests of r²SCAN on nine mostly stiff crystals without moments, the gap's dE/d ln V was on average 1.0 eV from the measured one and its dE/dP 7 meV per GPa, though a soft crystal's error per GPa can be many times that."}, "notes": ["The remaining notes are on the crystal's structure and ground state.", "The gap of a halide in r²SCAN is typically 25 to 35% too narrow, by our tests."], "caution": "Some of these results are doubtful; see the notes after them.", "values": {"gap_slope_with_pressure_meV_per_GPa": -82.0, "gap_slope_with_log_volume_eV": 1.14, "least_direct_gap_slope_with_log_volume_eV": 1.48, "hydrostatic_bulk_modulus_GPa": 13.9}, "structure": {"cell": {"a": 10.556, "c": 14.336}, "sites": [["In", "18e", 0.3772, 0, 0.25], ["Ga", "12c", 0, 0, 0.1531], ["F", "18e", 0.8652, 0, 0.25], ["F", "36f", 0.0165, 0.1603, 0.0912]], "relaxed_in": "r²SCAN", "starting_structure": "a calculated one from the Alexandria database"}, "ground_state": {"method": "r²SCAN", "program": "dft", "energy_above_hull_meV_per_atom": 67, "band_gap_eV": 3.62, "magnetic_order": "none"}, "notes_on_the_results": {"notes": ["With 2% less and more volume (steps of 0.02 in ln V), and the shape and atoms relaxed, the pressure changes by +0.29 and −0.26 GPa, which is a bulk modulus of 13.9 GPa. Each 1% of volume changes a by 0.34% and c by 0.32%.", "The r²SCAN gap changes by −21 meV when squeezed and by +24 meV when stretched, so dE/d ln V is 1.14 eV and dE/dP is −82.0 meV per GPa.", "The least direct gap changes by −29 meV when squeezed and by +31 meV when stretched, so its dE/d ln V is 1.48 eV and its dE/dP is −106.9 meV per GPa.", "A small strain leads to a lower energy, so the structure may be unstable, and these results are for it with its symmetry kept."]}, "run_times": {"this_property": ["r²SCAN relaxation in a fixed cell, 5 runs (28 atoms, 108 k-points): from 11 s (1 step) to 32 s (5 steps) on 16 vCPUs, summing to 88 s.", "r²SCAN single point with band energies, 3 runs (28 atoms, 3×3×3 k-mesh, bands at 27 k-points): 5 to 14 s each on 16 vCPUs, summing to 24 s.", "Together these used 30 vCPU-minutes."]}}